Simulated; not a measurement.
{"formula": "Ca3Cu2Zn2Si4", "space_group": "Immm", "property": "orbital make-up of the electronic states", "method": {"name": "r²SCAN, with Löwdin's projections of the states", "program": "our DFT code", "known_error": "In our tests on 61 crystals, our DFT code and VASP agreed within 0.05 eV on a centre and 1 point on a share nine times in ten, but another choice of orbitals often changes a share by 10 to 60% of itself, and typically moves a centre by 0.1 eV, or by 0.3 for an early metal's d and 0.7 for a metal's p."}, "notes": ["Our DFT code projects the states on free atoms' orbitals, made orthogonal by Löwdin's method, and our own script averages over energy, so counts and shares are approximate.", "A shell's centre is the mean energy of the middle 80% of its filled states, over all its element's atoms, and its marks are the means around their 10% and 90% points. Its count includes its share of the bonds, so a formally empty shell has one too.", "In our tests against measurement (in arXiv:1505.05245 and arXiv:2007.11150), r²SCAN put the d states of Zn and Cd 1.6 to 3.2 eV too high.", "Energies are from the Fermi level, and states are counted down to −12 eV, or −17 for Zn 3d and Si 3p. A shell may have gaps between its marks, so its centre is a mean and needn't be a level. Weight in a distant band can pull a mark far out, and the centre too.", "Densities of states are of both spins, and are converged to about 5%, except beside narrow peaks and in dips. Those at the Fermi level are averaged over about 0.1 eV, so beside a steep edge they take in its tail.", "The rest of the states lies in shells that aren't named, such as most elements' outer s, or in no orbital, as between the atoms. Most metals' empty p shells aren't projected on, so their neighbours' counts and shares take in part of that weight.", "The empty d shell of Ca is projected on for the shares, and not for the counts.", "The d shell of Ca is wide enough to take in part of the neighbours' states, so its weight at the Fermi level can be too high."], "structure": {"cell": {"a": 4.074, "b": 4.125, "c": 24.583}, "sites": [["Ca", "2a", 0, 0, 0], ["Ca", "4j", 0.5, 0, 0.1448], ["Cu", "4j", 0.5, 0, 0.4056], ["Zn", "4i", 0, 0, 0.2501], ["Si", "4i", 0, 0, 0.4523], ["Si", "4j", 0.5, 0, 0.3109]], "relaxed_in": "r²SCAN", "starting_structure": "a calculated one from the Open Quantum Materials Database"}, "values": {"filled_shells": {"Cu 3d": {"electrons_per_atom": 9.8, "centre_eV": -3.38, "lower_mark_eV": -4.1, "upper_mark_eV": -2.5}, "Zn 3d": {"electrons_per_atom": 10.0, "centre_eV": -7.65, "lower_mark_eV": -8.1, "upper_mark_eV": -7.3}, "Si 3p": {"electrons_per_atom": 3.9, "centre_eV": -2.6, "lower_mark_eV": -5.8, "upper_mark_eV": -0.6}}, "states_at_the_fermi_level_per_eV_per_atom": 0.3, "mean_states_per_eV_per_atom_in_ranges_from_the_fermi_level": {"−1.5 to 0 eV": 0.44, "−0.3 to 0 eV": 0.31, "0 to 0.3 eV": 0.27, "0 to 1.5 eV": 0.27}, "shares_at_the_fermi_level_percent": {"Si 3p": 52, "Ca 3d": 24, "Cu 3d": 6, "Zn 3d": 1, "the rest": 16}, "states_at_the_fermi_level_per_eV_per_atom_of_its_element": {"Ca 3d": 0.27, "Cu 3d": 0.1, "Zn 3d": 0.015, "Si 3p": 0.43}}, "ground_state": {"method": "r²SCAN", "program": "our DFT code", "energy_above_hull_meV_per_atom": 41, "magnetic_order": "none"}, "notes_on_the_results": {"notes": ["Within 1.5 eV of the Fermi level the density of states, per eV and atom and averaged over about 0.1 eV, is highest (0.51) at −1.40 eV. Within 1.5 eV of the Fermi level it is lowest (0.22) at +0.50 eV."]}, "run_times": {"this_property": ["Our DFT code, r²SCAN single point with density of states, 2 runs (11 atoms, 9×9×9 k-mesh, 16×16×16 k-mesh for the density of states): 50 to 70 s each on 16 vCPUs.", "Of these, the runs added for the analysis of the shells (methods run: r²SCAN) used 13 vCPU-minutes.", "Of these, the runs added for the analysis of the Fermi level (methods run: r²SCAN) used 19 vCPU-minutes.", "A calculation may also rest on runs that weren't added for it."]}}